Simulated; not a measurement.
{"formula": "Zr6ZnIn", "space_group": "Pm-3", "property": "optical response and colour of a metal", "method": {"name": "r²SCAN", "program": "dft", "known_error": "In our tests on 21 metals, its reflectance near 633 nm missed the measured one by 4 percentage points in the median, but by 19 to 28 in copper, TiN and AuAl₂, and in an earlier test by 38 in VN."}, "notes": ["The spectrum is that of independent particles, without local fields or spin–orbit coupling. The free electrons' damping isn't calculated, but taken as 0.1 eV. The transitions between bands are smeared by 0.1 eV, and their lifetimes, which would smooth peaks and dips, are left out.", "A reflectance is a flat surface's at normal incidence, and the colour is that of its mirror reflection in daylight. They and ε are means over polarisations. The film is free-standing and has that mean ε, and the sunlight is AM1.5G. The sphere is far smaller than the wavelength, and a value for a range is a mean over photon energy.", "The lowest plasmon is taken as the first energy at which ε₁ rises through zero with an ε₂ under 2, or under 5 if that zero is sharp. The strongest peak of energy loss can lie far higher. Over 8 eV ε₁ often grazes zero, so the plasmon can be many eV wide, and another zero could have counted. Its energy hasn't been tested against measurement."], "caution": "The crystal's structure or ground state is in some doubt; see the notes after the results.", "structure": {"cell": {"a": 5.569}, "sites": [["Zr", "6f", 0.2464, 0, 0.5], ["Zn", "1a", 0, 0, 0], ["In", "1b", 0.5, 0.5, 0.5]], "relaxed_in": "r²SCAN", "starting_structure": "a guess, made by putting other elements into a known structure and scaling its cell"}, "values": {"unscreened_plasma_energy_of_free_electrons_eV": 2.93, "lowest_plasmon_eV": 15.82, "interband_onset_eV": null, "reflectance_percent": {"450 nm": 63, "550 nm": 62, "633 nm": 66, "650 nm": 64}, "permittivity_at_633_nm": {"ε1": -10, "ε2": 25}, "interband_ε2": {"0.5 eV": 118, "0.75 eV": 85, "1 eV": 56, "1.25 eV": 51, "1.5 eV": 33, "2 eV": 23, "3 eV": 9.7, "5 eV": 6.2}, "plasmonic_quality_−ε1/ε2_at_633_nm": 0.41, "colour_CIELAB": {"L*": 83, "a*": 3, "b*": -1, "C*": 3}, "sunlight_absorbed_by_an_opaque_piece_percent": 32, "daylight_through_a_10_nm_film_percent": 21, "absorption_of_a_small_sphere_in_water_um2_per_um3": {"400 to 700 nm": 15, "700 to 1350 nm": 3.6}, "mean_interband_ε2_from_800_to_2500_nm": 67}, "ground_state": {"method": "r²SCAN", "program": "dft", "energy_above_hull_meV_per_atom": 28, "magnetic_order": "none"}, "notes_on_the_results": {"notes": ["The mean ε₁ first rises through zero at 0.30 eV, but with an ε₂ of 132 that is too damped to count as a plasmon. The lowest zero that is sharp, or has little loss, is the plasmon at 15.82 eV.", "Up to 8 eV, the mean ε₂ of the transitions between bands has local peaks of 9.2 at 5.7 eV and 6.5 at 7.3 eV. It is already over 1 at 0.3 eV, the lowest energy that is looked at, so no onset is given. A clear window, in which it stays under 1 just above the plasmon, is looked for only where the plasmon lies under 5 eV.", "The absorption of a small sphere of it in water has no strong, clear peak between 0.5 and 5 eV, but rises to 68 μm² per μm³ by 5 eV. The sphere's plasmon needs ε₁ near −3.5 and a small ε₂.", "The remaining notes are on the crystal's structure and ground state.", "Another structure of this formula, one from Alexandria in space group P4/mmm, lies 11 meV per atom below the crystal."]}, "run_times": {"this_property": ["r²SCAN single point with independent-particle optics (8 atoms, 432 k-points, 132 bands, k·p interpolation between the k-points): 86 s on 4 vCPUs (Intel Xeon)."]}}